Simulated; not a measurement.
{"formula": "Na4Cd3PaO8", "space_group": "R-3m", "property": "electric field gradients and quadrupole couplings", "method": {"name": "r²SCAN", "program": "dft", "known_error": "In our tests on 74 crystals, none a known magnet or with a U, 83 quadrupole couplings lay typically 10% from the measured ones, but small ones can be far off, and in four salts with nearly degenerate d orbitals Fe's Mössbauer splittings were mostly 1.6 to 3 times too large."}, "notes": ["The gradients are for atoms at rest. Vzz is the tensor's principal value of largest size. A coupling is the size of eQVzz/h, for the isotope's tabulated quadrupole moment Q (Stone, IAEA, INDC(NDS)-0833, 2021). A site's number counts its element's sites in the structure's order.", "Spin–orbit coupling is left out, which can move the gradients at and beside Pa. In our tests it moved some heavy elements' by next to nothing, and Bi's in Bi₂Se₃ by over half.", "The gradients are those of the magnetic state, whose order, uneven filling of the orbitals or slight distortion can give a site a gradient or an asymmetry that the structure's symmetry forbids. Where it makes a site's atoms differ, the largest is given. An NQR line leaves out the hyperfine field of that order, which would split it.", "The remaining notes are on the crystal's structure and ground state.", "Few compounds of Pa have been made, so a missing competing phase is likelier than usual.", "Without a U, r²SCAN can turn an insulating oxide or halide with moments into a metal.", "r²SCAN can give a metal moments that are too large, or that the real one lacks, and can choose the wrong order."], "caution": "Some of these results are doubtful; see the notes after them.", "values": {"sites": {"Na1": {"Vzz_1e21_V_per_m2": -0.05, "asymmetry": 0.0, "Vzz_axis": "along c", "isotope": "23Na", "quadrupole_coupling_size_MHz": 0.118, "highest_NQR_line_MHz": 0.059}, "Na2": {"Vzz_1e21_V_per_m2": 0.59, "asymmetry": 0.92, "Vzz_axis": "at 85° to its shortest bond (to O)", "isotope": "23Na", "quadrupole_coupling_size_MHz": 1.48, "highest_NQR_line_MHz": 0.838}, "Cd": {"Vzz_1e21_V_per_m2": -6.01, "asymmetry": 0.63}, "Pa": {"Vzz_1e21_V_per_m2": null}, "O1": {"Vzz_1e21_V_per_m2": -5.54, "asymmetry": 0.0, "isotope": "17O", "quadrupole_coupling_size_MHz": 3.43, "highest_NQR_line_MHz": 1.03}, "O2": {"Vzz_1e21_V_per_m2": -3.05, "asymmetry": 0.76, "isotope": "17O", "quadrupole_coupling_size_MHz": 1.89, "highest_NQR_line_MHz": 0.518}}}, "structure": {"cell": {"a": 6.667, "c": 16.617}, "sites": [["Na", "3a", 0, 0, 0], ["Na", "9e", 0.5, 0, 0], ["Cd", "9d", 0.5, 0, 0.5], ["Pa", "3b", 0, 0, 0.5], ["O", "6c", 0, 0, 0.2361], ["O", "18h", 0.1556, 0.8444, 0.5765]], "relaxed_in": "r²SCAN", "starting_structure": "a calculated one from the Alexandria database"}, "ground_state": {"method": "r²SCAN", "program": "dft", "energy_above_hull_meV_per_atom": 40, "magnetic_order": "ferromagnetic", "kind_of_order_is_decided_in_this_method": false}, "notes_on_the_results": {"notes": ["In 10²¹ V/m², Vzz comes out as −6.76 (asymmetry 0.00) at Pa. That isn't given as a value, since the f shell may be partly filled, and this calculation can't be relied on for which of its orbitals are filled.", "At Cd, O1 and O2, a coarser mesh of k-points may change the gradient by up to a quarter, or by 0.04 × 10²¹ V/m² where it is small.", "Where the asymmetry is near 1, Vzz's sign and axis say little.", "The remaining notes are on the crystal's structure and ground state.", "The magnetic order is undecided, since the lowest states are too close to rank with confidence.", "The ground state's Fermi level lies about 0.2 eV below a gap of about 2.7 eV, with 1 hole between them for every 16 atoms.", "Spin–orbit coupling takes the ground state's density of states at the Fermi level from 0.23 to 0.30 per eV per atom."]}, "run_times": {"this_property": ["r²SCAN single point with electric field gradients, 2 runs (16 atoms, spin-polarised): 19 s (432 k-points) and 41 s (1,024 k-points) on 16 vCPUs (Intel Xeon)."]}}